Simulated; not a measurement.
{"formula": "PbSe", "space_group": "Fm-3m", "property": "phonon spectrum", "method": {"name": "harmonic phonons by finite displacements in r²SCAN+rVV10", "program": "The DFT code for the forces and phonopy 4.13 for the interpolation, with our own scripts for the force constants and sums", "known_error": "In our tests of r²SCAN on insulators without moments, the highest optical frequency at Γ, without any longitudinal shift, was typically 1.3% from the measured one (91 crystals) and the entropy at 298 K 1.2% (62), with nine in ten within about 6 and 4%, but one soft polar mode was 30% too low."}, "notes": ["The force constants are from frozen waves at 11 distinct wavevectors, on a superlattice that is at least 21 Å across.", "The LO–TO splitting is from Born charges and ε∞ found by perturbation theory with r²SCAN.", "The optical frequencies at Γ are without the shift of the longitudinal modes.", "The sums over the modes are given whether or not the crystal survives to each temperature, and leave out anharmonicity and thermal expansion.", "An instability between the calculated wavevectors could be missed, as could a weak one to a uniform strain.", "The Debye temperature is that of a Debye spectrum with the same mean frequency, and can lie far from the usual one, which rests on the sound waves.", "The dispersion's lines are in the reciprocal axes of the conventional cell, and run from Γ up to the wave that doubles the primitive cell. A point with * is interpolated, which is least sure for the lowest branches, and can make a real mode imaginary. At ζ = 0 the longitudinal modes have their shift for that direction.", "The vibrations are calculated without spin–orbit coupling, which can shift them with such heavy atoms.", "The remaining notes are on the crystal's structure and ground state.", "Without spin–orbit coupling, the gap in r²SCAN+rVV10 of a compound of Pb, Bi or Po can be far wider than the real one, as it is in PbTe and Bi₂Te₃.", "With spin–orbit coupling a gap in r²SCAN+rVV10 is usually too narrow, so it needn't be nearer the real one than the gap without."], "caution": "The crystal's structure or ground state is in some doubt; see the notes after the results.", "structure": {"cell": {"a": 6.14}, "sites": [["Pb", "4a", 0, 0, 0], ["Se", "4b", 0.5, 0.5, 0.5]], "relaxed_in": "r²SCAN+rVV10", "starting_structure": "a guess, made by putting other elements into a known structure and scaling its cell"}, "values": {"has_imaginary_modes": false, "highest_frequency_cm-1": 156, "optical_frequencies_at_gamma_cm-1": [44, 44, 44], "highest_longitudinal_frequency_at_gamma_cm-1": 148, "frequencies_at_zone_boundary_cm-1": {"X": [34, 34, 50, 70, 70, 81], "L": [53, 53, 102, 126, 126, 147]}, "dispersion_cm-1": {"(ζ, 0, 0)": {"ζ = 0": [0, 0, 0, 44, 44, 148], "ζ = 1/4*": [16, 16, 50, 56, 56, 156], "ζ = 1/2": [29, 29, 68, 68, 77, 136], "ζ = 3/4*": [35, 35, 66, 71, 71, 109], "ζ = 1": [34, 34, 50, 70, 70, 81]}, "(ζ, ζ, 0)": {"ζ = 0": [0, 0, 0, 44, 44, 148], "ζ = 1/4": [24, 35, 59, 68, 103, 152], "ζ = 1/2": [42, 50, 79, 89, 122, 141], "ζ = 3/4": [44, 49, 66, 82, 104, 123], "ζ = 1": [34, 34, 50, 70, 70, 81]}, "(ζ, ζ, ζ)": {"ζ = 0": [0, 0, 0, 44, 44, 148], "ζ = 1/8*": [22, 22, 36, 71, 71, 149], "ζ = 1/4*": [37, 37, 68, 106, 106, 155], "ζ = 3/8*": [49, 49, 90, 122, 122, 155], "ζ = 1/2": [53, 53, 102, 126, 126, 147]}}, "density_of_states": {"bin_width_cm-1": 10, "percent_of_modes": [0, 0, 2, 7, 21, 5, 4, 11, 11, 6, 6, 8, 7, 6, 5, 2]}, "mean_frequency_cm-1": 82, "mean_frequency_by_element_cm-1": {"Pb": 57, "Se": 107}, "debye_temperature_of_the_mean_frequency_K": 158, "widest_gap_cm-1": 0, "zero_point_energy_meV_per_atom": 15.3, "vibrational_free_energy_meV_per_atom": {"50 K": 13, "100 K": 3, "200 K": -32, "298 K": -79, "600 K": -268, "1000 K": -579}, "vibrational_entropy_J_per_K_mol_atoms": {"50 K": 11.6, "100 K": 25.0, "200 K": 41.1, "298 K": 50.8, "600 K": 68.1, "1000 K": 80.8}, "isochoric_heat_capacity_J_per_K_mol_atoms": {"50 K": 16.0, "100 K": 21.9, "200 K": 24.1, "298 K": 24.6, "600 K": 24.8, "1000 K": 24.9}, "isochoric_specific_heat_at_298_K_J_per_g_K": 0.172, "mean_on_site_force_constant_N_per_m": {"Pb": 47, "Se": 57}, "rms_displacement_along_one_axis_at_298_K_Å": {"Pb": 0.127, "Se": 0.109}, "rms_displacement_along_one_axis_at_0_K_Å": {"Pb": 0.04, "Se": 0.047}}, "measured": ["The measured heat capacity is 25.1 J/(K·mol of atoms), at 298 K (quoted by the CRC Handbook of Chemistry and Physics, 2000).", "The measured standard entropy is 51.25 J/(K·mol of atoms), at 298 K (quoted by the CRC Handbook of Chemistry and Physics, 2000).", "A measured heat capacity is at constant pressure, and so tends to lie above one at constant volume. It also includes any share of the spins and of the conduction electrons.", "A measured entropy includes any share of the spins and of the conduction electrons, and what expansion adds, which a value at a fixed volume leaves out.", "Measured: Debye temperature 138 K (cubic, single crystal).", "Measured: Debye temperature 138 K (200 K, calorimetric).", "Measured: heat capacity 50.3 J/(mol K) (NaCl type, 300 K).", "Measured: heat capacity 50.61 J/(mol K), or 25.305 J/(K·mol of atoms) (298.15 K).", "Measured: heat capacity 50.2 J/(mol K).", "Measured: standard entropy 102.5 J/(mol K), or 51.25 J/(K·mol of atoms) (298 K).", "Measured: standard entropy 102.5 J/(mol K) (clausthalite, 298.15 K).", "Measured: zone-centre LO phonon 133 cm⁻¹ (NaCl type, 300 K).", "Measured: zone-centre TO phonon 44 cm⁻¹ (300 K).", "Measured: zone-centre TO phonon 44 cm⁻¹ (NaCl type, 77 K)."], "ground_state": {"method": "r²SCAN+rVV10", "program": "dft", "energy_above_hull_meV_per_atom": 0, "magnetic_order": "none"}, "notes_on_the_results": {"notes": ["The zone's boundary is listed only where a wave doubles the cell. The softest mode there has 93% of its kinetic energy on Pb, and moves the atoms mostly across the wavevector. Pb moves furthest.", "The spectrum has no gap wider than 6 cm⁻¹.", "The remaining notes are on the crystal's structure and ground state.", "The crystal's relaxation began in space group R3m with 2 atoms in the primitive cell, and ended within 0.03 Å of the higher symmetry of space group Fm-3m.", "The crystal's strongest bonds, judged by their lengths, formed layers before its relaxation, and now form a three-dimensional network.", "An estimate puts this formula's other structure higher. It rests on a stored DFT result in the DFT code's r²SCAN+rVV10."]}, "run_times": {"this_property": ["r²SCAN+rVV10 single point, 3 runs (2 atoms, 1,024 k-points): 7 to 25 s each on 4 vCPUs (AMD EPYC), summing to 56 s.", "r²SCAN+rVV10 single point, 14 runs: from 7 s (4 atoms, 512 k-points) to 37 s (16 atoms, 128 k-points) on 16 vCPUs (AMD EPYC), summing to 5.6 min.", "r²SCAN DFPT permittivity and Born charges with their ground state (2 atoms, 9×9×9 k-mesh, 12×12×12 non-uniform k-mesh for the field's response in a reduced basis): 2.5 min on 4 vCPUs (AMD EPYC).", "phonopy, phonon spectrum and thermal properties from given force constants (2 atoms): 2 s on 4 vCPUs (AMD EPYC).", "phonopy, phonon density of states from given force constants (2 atoms): 4 s on 4 vCPUs (AMD EPYC).", "phonopy, phonon dispersion from given force constants (2 atoms): 2 s on 4 vCPUs (AMD EPYC).", "Together these used 1.7 vCPU-hours."]}}